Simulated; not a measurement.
{"formula": "TiRhPt4", "space_group": "C2/m", "property": "plasma frequency and Fermi velocity", "method": {"name": "r²SCAN", "program": "The DFT code and BoltzTraP2 26.3.1", "known_error": "In our tests on 28 metals, its plasma frequencies missed the measured ones by 13% in the median and were mostly too high, most of all in the magnets Fe and FeSn, at 1.7 and 2.6 times the measured."}, "notes": ["BoltzTraP2 interpolated the bands from 1686 irreducible k-points. The sums over the Fermi surface are at 300 K, without spin–orbit coupling. The plasma frequency is Drude's, unscreened. All electrons are taken to have one mean free path λ, which isn't calculated. Correlations that make electrons heavier are left out."], "values": {"plasma_frequency_eV": 4.59, "rms_fermi_velocity_1e5_m_per_s": 3.88, "resistivity_times_mean_free_path_1e-16_ohm_m2": 9.99, "lowest_plasma_frequency_eV": 4.16, "highest_plasma_frequency_eV": 4.85, "resistivity_times_mean_free_path_along_best_axis_1e-16_ohm_m2": 8.99, "resistivity_times_mean_free_path_along_worst_axis_1e-16_ohm_m2": 12.2}, "structure": {"cell": {"a": 4.783, "b": 8.348, "c": 4.755, "beta": 109.61}, "sites": [["Ti", "2a", 0, 0, 0], ["Rh", "2d", 0, 0.5, 0.5], ["Pt", "4g", 0, 0.3363, 0], ["Pt", "4h", 0, 0.1643, 0.5]], "relaxed_in": "r²SCAN", "starting_structure": "a calculated one from the Alexandria database"}, "ground_state": {"method": "r²SCAN", "program": "dft", "energy_above_hull_meV_per_atom": 44, "magnetic_order": "none"}, "notes_on_the_results": {"notes": ["The plasma frequency is 4.85 eV at 6° from a, 4.72 along b and 4.16 at 6° from the normal to the ab plane, with a root mean square of 4.59. On their own k-mesh, these sums have 0.80 states per eV and atom at the Fermi level.", "The resistivity times λ is 8.99 × 10⁻¹⁶ Ω m² along b, 9.31 along a and 12.2 normal to the ab plane, with a harmonic mean of 9.99."]}, "run_times": {"this_property": ["r²SCAN single point with band energies (6 atoms, 8×8×8 k-mesh, bands at 256 k-points): 25 s on 4 vCPUs (AMD EPYC).", "r²SCAN single point with band energies, 5 runs (6 atoms, 8×8×8 k-mesh): from 9 s to 12 s (both of those: bands at 320 k-points) on 16 vCPUs, summing to 54 s.", "BoltzTraP2, band interpolation and Boltzmann transport, 3 runs (6 atoms): from 6 s (6 bands, 256 irreducible k-points) to 19 s (7 bands, 1,686 irreducible k-points) on 4 vCPUs (AMD EPYC), summing to 33 s.", "Together these used 18 vCPU-minutes."]}}